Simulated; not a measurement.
{"formula": "Sr2PdAg3Sn4", "space_group": "P-4m2", "property": "relaxed structure and formation energy", "method": {"name": "r²SCAN", "program": "dft", "known_error": "On alloys and other crystals with few anions or none in our tests, it missed measured formation enthalpies by 0.05 eV per atom and volumes by 1.5% on average. Its competing phases and elements may have used any of our builds. Put on one zero, their energies agreed within 0.13 meV per atom in nine of ten, but about one magnetic run in fifty ended in another state."}, "notes": ["A learned potential took the relaxation's first steps, and DFT finished it. No distortion of lower symmetry was looked for, except any that an order of spins or orbitals brings, so the crystal may be unstable against one.", "The values with spin–orbit coupling rest on a further run, with no atom moved. All the others leave it out.", "The hull is built from a list of measured and predicted phases of these elements, in the same method. Most of those were relaxed by a learned potential and then loosely by DFT, which in a few left the potential's cell as it was.", "In our tests the cohesive energies of 22 transition metals missed by 0.4 eV per atom on average, and a compound carries its elements' errors in proportion.", "The states at the Fermi level are averaged over about 0.1 eV.", "A label such as Ag1 counts that element's sites, in the structure's order.", "The formation energy is relative to fcc Sr (ferromagnetic in r²SCAN, unlike the real metal; the moments lower that metal by about 8 meV per Sr atom), fcc Pd (ferromagnetic in r²SCAN, unlike the real metal; the moments lower that metal by about 10 meV per Pd atom), fcc Ag and grey Sn.", "Our list of phases has no other structure of this formula, so none was compared.", "r²SCAN puts grey tin, the reference for Sn, about 0.1 eV per atom too far below white tin, the metal (against the real difference in Mehl et al., arXiv:2010.07168). So a metal's formation energy can be about 0.1 eV too high for each Sn atom, as our fit to measured intermetallics also finds, with a wide scatter. That changes its energy above the hull only where elemental Sn is a competing phase."], "structure": {"cell": {"a": 4.693, "c": 11.363}, "sites": [["Sr", "2g", 0, 0.5, 0.239], ["Pd", "1a", 0, 0, 0], ["Ag", "1b", 0.5, 0.5, 0], ["Ag", "2g", 0, 0.5, 0.6414], ["Sn", "1c", 0.5, 0.5, 0.5], ["Sn", "1d", 0, 0, 0.5], ["Sn", "2g", 0, 0.5, 0.8802]], "relaxed_in": "r²SCAN", "before_relaxation": {"source": "a calculated one from the Alexandria database", "space_group": "P-4m2", "cell": {"a": 4.761, "c": 11.33}, "sites": [["Sr", "2g", 0, 0.5, 0.2381], ["Pd", "1a", 0, 0, 0], ["Ag", "1b", 0.5, 0.5, 0], ["Ag", "2g", 0, 0.5, 0.6409], ["Sn", "1c", 0.5, 0.5, 0.5], ["Sn", "1d", 0, 0, 0.5], ["Sn", "2g", 0, 0.5, 0.881]]}}, "values": {"formation_energy_eV_per_atom": -0.438, "energy_above_hull_meV_per_atom": 38, "cohesive_energy_eV_per_atom": 3.37, "band_gap_eV": 0.0, "states_at_fermi_level_per_eV_per_atom": 0.45, "unenhanced_sommerfeld_coefficient_mJ_per_K2_per_mol_of_atoms": 1.06, "density_g_per_cm3": 7.17, "volume_Å3_per_atom": 25.03, "magnetic_order": "none", "formation_energy_with_spin_orbit_eV_per_atom": -0.438, "band_gap_with_spin_orbit_eV": 0.0, "states_at_fermi_level_with_spin_orbit_per_eV_per_atom": 0.45, "dimensions_of_bonding": 3, "is_polar": false, "nearest_neighbours_Å": {"Ag–Sn": 2.71, "Pd–Sn": 2.71, "Sr–Sn": 3.58}, "neighbours": {"Sr": "8 Sn (4 at 3.58 and 4 at 3.78 Å), 6 Ag at 3.59 Å and 2 Pd at 3.59 Å [1 more Sn at 4.08 Å]", "Pd": "4 Sn at 2.71 Å, 4 Ag at 3.32 Å and 4 Sr at 3.59 Å", "Ag1": "4 Sn at 2.71 Å, 4 Pd at 3.32 Å and 4 Sr at 3.59 Å", "Ag2": "5 Sn (1 at 2.71 and 4 at 2.84 Å) and 4 Sr at 3.59 Å", "Sn1 and Sn2": "4 Ag at 2.84 Å, 4 Sn at 3.32 Å and 4 Sr at 3.78 Å [distorted cuboctahedron]", "Sn3": "3 Ag at 2.71 Å, 2 Pd at 2.71 Å and 4 Sr at 3.58 Å [1 more Sr at 4.08 Å]"}, "lowest_mixture_of_other_formulas": [{"formula": "SrAg2Sn2", "space_group": "I4/mmm", "share_of_atoms": 0.5, "formation_energy_eV_per_atom": -0.381, "structure_is_from": "the Materials Project"}, {"formula": "SrPdSn2", "space_group": "Cmcm", "share_of_atoms": 0.4, "formation_energy_eV_per_atom": -0.716, "structure_is_by_analogy": true}, {"formula": "Ag", "share_of_atoms": 0.1}], "energy_above_that_mixture_meV_per_atom": 38}, "notes_on_the_results": {"notes": ["No lower state came from starting with parallel spins."]}, "run_times": {"relaxation_and_ground_state": ["The learned potential PET-MAD, first guess at the structure, which DFT may not use (10 atoms): 15 s on 4 vCPUs (AMD EPYC).", "r²SCAN single point, 5 runs (10 atoms): from 12 s (128 k-points, light settings) to 36 s (384 k-points) on 4 vCPUs (AMD EPYC), summing to 1.8 min.", "r²SCAN relaxation (10 atoms, 144 k-points, 5 steps): 34 s on 4 vCPUs (AMD EPYC).", "r²SCAN relaxation (10 atoms, 384 k-points, 5 steps): 19 s on 16 vCPUs (AMD EPYC).", "r²SCAN single point with band energies (10 atoms, 196 k-points, bands at 101 k-points): 15 s on 16 vCPUs (AMD EPYC).", "r²SCAN single point with density of states (10 atoms, 72 k-points, 576-point k-mesh for the density of states): 33 s on 4 vCPUs (AMD EPYC).", "r²SCAN+SOC single point with density of states (10 atoms, 72 k-points, 576-point k-mesh for the density of states): 32 s on 16 vCPUs (AMD EPYC).", "Together these used 30 vCPU-minutes."]}}